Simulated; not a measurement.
{"formula": "CdGeP2", "space_group": "I-42d", "property": "surface energy and band edges", "of": {"face": "(1 0 1)", "terminations": ["half a plane of P, with Cd at 0.64 Å beneath it as cut", "half a plane of P, with Cd at 0.64 Å beneath it as cut"]}, "method": {"name": "r²SCAN on a slab, with HSE06 for the band edges that are marked so", "program": "dft", "known_error": "In our tests on ten faces, ionisation energies were on average 0.4 eV off in HSE06 and 0.8 in r²SCAN, and up to 1.1 and 1.7 too low (MgO), and seven faces' affinities 0.3 and 0.4 eV off on average, and up to 0.9 and 1.2; the surface energy is untested."}, "notes": ["The band edges are the crystal's own, and leave out the face's states in the gap, which either side may hold.", "The cut leaves half of one plane on each side, and a face that ends in a whole plane can have very different values.", "The cut breaks 8.5 Cd–P (2.56 Å) and 2.8 Ge–P (2.34 Å) bonds per nm², for the two new faces together.", "The slab's two sides end in the same planes, but their atoms may lie differently, so its energy and stress are their means, and any pair of numbers has one for each.", "The slab is bare and stoichiometric. A learned potential (PET-OMat) chose its cut and starting positions, from which r²SCAN relaxed it, with its middle held. A reconstruction may have been missed.", "The remaining notes are on the crystal's structure and ground state.", "The gap in r²SCAN is typically 20 to 30% too narrow, by our tests."], "caution": "Some of these results are doubtful; see the notes after them.", "structure": {"cell": {"a": 5.76, "c": 10.828}, "sites": [["Cd", "4a", 0, 0, 0], ["Ge", "4b", 0, 0, 0.5], ["P", "8d", 0.2834, 0.25, 0.125]], "relaxed_in": "r²SCAN", "starting_structure": "a measured one from the Crystallography Open Database", "slab": {"atoms": 64, "thickness_A": 20.3, "surface_cell": {"a": 6.77, "b": 10.59, "gamma": 100.2}}}, "values": {"mean_surface_energy_J_per_m2": 0.81, "ionisation_energy_eV": [4.85, 4.84], "electron_affinity_eV": [3.6, 3.59], "ionisation_energy_hse06_eV": [5.05, 5.04], "electron_affinity_hse06_eV": [3.37, 3.36], "empty_surface_states_below_conduction_bottom_eV": 0.75, "mean_tensile_surface_stress_averaged_over_directions_N_per_m": 2.4, "outer_atoms_move_out_from_slab_middle_A": [{"P": -0.36}, {"P": -0.34}]}, "measured": ["Measured on CdGeP2 (chalcopyrite, I-42d): electron affinity 3.98 eV."], "ground_state": {"method": "r²SCAN", "program": "dft", "energy_above_hull_meV_per_atom": 0, "magnetic_order": "none"}, "notes_on_the_results": {"notes": ["Relaxing forms new P–P bonds of 2.26 Å.", "It moves P atoms by up to 1.3 Å, so the values are of a face that has rearranged, and may no longer end as it was cut.", "Another cut of this face gives 0.84 J/m²."]}, "run_times": {"this_property": ["The learned potential PET-OMat, first guess at the structure, which DFT may not use (8 atoms): 7 s on 4 vCPUs (AMD EPYC).", "The learned potential PET-OMat, screening and relaxations of candidate slabs, 3 runs (at most 128 atoms): from 40 s (1 face) to 3.2 min (13 faces) on 16 vCPUs (Intel Xeon), summing to 4.8 min.", "r²SCAN relaxation in a fixed cell, 8 runs (cell with vacuum): from 29 s (24 atoms, 9 k-points, 4 steps) to 37 min (64 atoms, 12 k-points, 6 steps) on 16 vCPUs, summing to 57 min.", "r²SCAN single point, 9 runs: from 12 s (8 atoms, 54 k-points) to 3.3 min (8 atoms, 1,040 k-points) on 4 vCPUs (Intel Xeon), summing to 12 min.", "r²SCAN single point, 19 runs: from 10 s (16 atoms, 105 k-points) to 18 min (64 atoms, 48 k-points, cell with vacuum) on 16 vCPUs, summing to 42 min.", "r²SCAN single point with band energies, 4 runs (cell with vacuum): from 2.3 min (40 atoms, 9 k-points, bands at 20 k-points) to 13 min (64 atoms, 15 k-points, bands at 18 k-points) on 16 vCPUs, summing to 29 min.", "r²SCAN single point with band energies (8 atoms, 75 k-points, bands at 1 k-point): 12 s on 4 vCPUs (Intel Xeon).", "HSE06 single point with band energies (8 atoms, 75 k-points, bands at 3 k-points): 26 s on 16 vCPUs (AMD EPYC).", "HSE06 single point, 4 runs (cell with vacuum): from 6.1 min (24 atoms, 4 k-points) to 3.7 h (48 atoms, 6 k-points) on 16 vCPUs (Intel Xeon), summing to 5.8 h.", "Together these used 130 vCPU-hours.", "These runs were for 6 cuts of its faces together."]}}